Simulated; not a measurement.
{"formula": "Co4NiRh", "space_group": "P-1", "property": "Bader charges", "method": {"name": "r²SCAN, with Bader's analysis of the density", "program": "our DFT code", "known_error": "In our tests on over 100 crystals, our DFT code's and VASP's mean charges of an element differed by 0.01 e in the median, and by about 0.3 e at most, in perchlorates, where our DFT code's match a calculation with all the electrons."}, "notes": ["A Bader charge is not an oxidation state: in a salt it's usually smaller, and in an alloy it also counts how the atoms share the space.", "Our own script averages the atoms' charges, and gives any maximum of the density on a bond between two like atoms of a non-metal or metalloid to those atoms.", "Electrons between the atoms, as in an electride, count as an atom's unless the density has a maximum there.", "The remaining notes are on the crystal's structure and ground state.", "r²SCAN puts the magnetic metals Cr, Fe and Co too low in energy beside many of their compounds, so one that has been made can seem unstable, most of all where that element is among its competing phases.", "r²SCAN can give a metal moments that are too large, or that the real one lacks, and can choose the wrong order."], "caution": "The crystal's structure or ground state is in some doubt; see the notes after the results.", "values": {"mean_charges_e": {"Co": 0.13, "Ni": -0.05, "Rh": -0.46}, "mean_basin_volumes_Å3": {"Co": 10.7, "Ni": 11.0, "Rh": 14.7}}, "structure": {"cell": {"a": 5.063, "b": 5.111, "c": 5.571, "alpha": 103.23, "beta": 102.92, "gamma": 90.14}, "sites": [["Co", "2i", -0.0002, 0.262, 0.4981], ["Co", "2i", 0.1642, 0.4207, 0.1711], ["Co", "2i", 0.3284, 0.584, 0.8346], ["Co", "2i", 0.4997, 0.7382, 0.499], ["Ni", "2i", 0.1692, 0.9163, 0.1764], ["Rh", "2i", 0.3274, 0.0848, 0.8257]], "relaxed_in": "r²SCAN", "starting_structure": "a calculated one from the Alexandria database"}, "ground_state": {"method": "r²SCAN", "program": "our DFT code", "energy_above_hull_meV_per_atom": 44, "magnetic_order": "ferromagnetic"}, "notes_on_the_results": {"notes": ["The remaining notes are on the crystal's structure and ground state.", "The ground state leaves out spin–orbit coupling, which is strong on Rh, and can change or remove the moments, and with them the order and any gap."]}, "run_times": {"this_property": ["Our DFT code, r²SCAN single point with Bader charges (12 atoms, 700 k-points, spin-polarised): 4.0 min on 16 vCPUs (Intel Xeon)."]}}